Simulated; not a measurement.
{"formula": "GeIrS", "space_group": "P2_1/c", "property": "spin–orbit splittings at the band edges", "method": {"name": "r²SCAN with spin–orbit coupling", "program": "dft", "known_error": "In our tests on 11 semiconductors with no atom heavier than tellurium, r²SCAN's split-off energies were typically 5% under the measured ones (in Carrier and Wei, arXiv:cond-mat/0403409), while its gaps are usually too narrow, and its spin splittings have had only one test against measurement (Sakano et al., arXiv:1205.3005)."}, "notes": ["The bands, and so the gap, were made self-consistent with spin–orbit coupling, with no atom moved.", "The crystal has an inversion, which with time reversal keeps every level twofold, so no band's spins are split.", "Coordinates of k are in the reciprocal axes of the conventional cell."], "values": {"r²SCAN_gap_without_the_coupling_eV": 1.0, "r²SCAN_gap_with_the_coupling_eV": 0.98, "valence_top_at": "zone-boundary point k = (0.5, 0, 0)", "conduction_bottom_at": "Γ", "valence_spin_splitting_meV": 0, "valence_spin_splitting_coefficient_α_eV_Å": 0, "conduction_spin_splitting_meV": 0, "conduction_spin_splitting_coefficient_α_eV_Å": 0}, "structure": {"cell": {"a": 5.955, "b": 5.985, "c": 6.099, "beta": 112.92}, "sites": [["Ge", "4e", 0.1631, 0.1347, 0.3194], ["Ir", "4e", 0.2376, 0.5028, 0.2111], ["S", "4e", 0.3406, 0.6169, 0.6289]], "relaxed_in": "r²SCAN", "starting_structure": "a guess, made by putting other elements into a known structure and scaling its cell"}, "ground_state": {"method": "r²SCAN", "program": "dft", "energy_above_hull_meV_per_atom": 0, "magnetic_order": "none"}, "notes_on_the_results": {"notes": ["Without the coupling, neither edge is a threefold level that lies clear of the other bands, so no split-off energy is given.", "The remaining notes are on the crystal's structure and ground state.", "At its size, the gap in r²SCAN is typically 20 to 40% too narrow, by our tests, and can be under half the real one."]}, "run_times": {"this_property": ["r²SCAN+SOC single point with band energies (12 atoms, 48 k-points, with a search for the band edges over many further k-points): 17 s on 16 vCPUs (AMD EPYC)."]}}